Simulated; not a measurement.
{"formula": "EuMg2Bi2", "space_group": "P-3m1", "property": "altermagnetism and spin splitting", "method": {"name": "r²SCAN+rVV10", "program": "dft", "known_error": "Its classing of a given order agreed with a second analysis for all 137 antiferromagnets in our tests, so it is as sure as the calculated order and structure."}, "notes": ["The values leave out spin–orbit coupling.", "The remaining notes are on the crystal's structure and ground state.", "r²SCAN can make the volume of a compound of divalent Eu 5% too small.", "r²SCAN puts europium's filled 4f states too high, so the real gap may be much wider than r²SCAN's.", "With spin–orbit coupling a gap in r²SCAN+rVV10 is usually too narrow, so it needn't be nearer the real one than the gap without.", "r²SCAN+rVV10 can choose the wrong magnetic order, or give one to a crystal that really has none."], "structure": {"cell": {"a": 4.773, "c": 7.8}, "sites": [["Eu", "1a", 0, 0, 0], ["Mg", "2d", "1/3", "2/3", 0.372], ["Bi", "2d", "1/3", "2/3", 0.7521]], "relaxed_in": "r²SCAN+rVV10", "starting_structure": "a measured one from the Crystallography Open Database"}, "values": {"is_altermagnet": false, "largest_spin_moment_within_a_sphere_μB": 6.95}, "ground_state": {"method": "r²SCAN+rVV10", "program": "dft", "energy_above_hull_meV_per_atom": 0, "magnetic_order": "antiferromagnetic"}, "notes_on_the_results": {"notes": ["In the calculated order, spins are parallel out to 4.77 Å, and opposed in all of the Eu–Eu pairs at 7.80 Å and in none at 8.27 Å. The real crystal's pattern can be another.", "It isn't an altermagnet, since a translation takes one spin's atoms to the other's, which makes the two spins' bands the same at every k-point. None of the orders that were searched is one."]}}